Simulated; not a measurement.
{"formula": "Hf2CrCo3", "space_group": "R-3m", "property": "electric field gradients and quadrupole couplings", "method": {"name": "r²SCAN", "program": "dft", "known_error": "In our tests on 74 crystals, none a known magnet or with a U, 83 quadrupole couplings lay typically 10% from the measured ones, but small ones can be far off, and in four salts with nearly degenerate d orbitals Fe's Mössbauer splittings were mostly 1.6 to 3 times too large."}, "notes": ["The gradients are for atoms at rest. Vzz is the tensor's principal value of largest size. A coupling is the size of eQVzz/h, for the isotope's tabulated quadrupole moment Q (Stone, IAEA, INDC(NDS)-0833, 2021).", "Spin–orbit coupling is left out, which can move the gradients at and beside Hf. In our tests it moved some heavy elements' by next to nothing, and Bi's in Bi₂Se₃ by over half.", "The gradients are those of the magnetic state, whose order, uneven filling of the orbitals or slight distortion can give a site a gradient or an asymmetry that the structure's symmetry forbids. Where it makes a site's atoms differ, the largest is given. An NQR line leaves out the hyperfine field of that order, which would split it.", "The remaining notes are on the crystal's structure and ground state.", "r²SCAN puts the magnetic metals Cr, Fe and Co too low in energy beside many of their compounds, so one that has been made can seem unstable, most of all where that element is among its competing phases.", "r²SCAN can give a metal moments that are too large, or that the real one lacks, and can choose the wrong order."], "caution": "Some of these results are doubtful; see the notes after them.", "structure": {"cell": {"a": 4.935, "c": 12.093}, "sites": [["Hf", "6c", 0, 0, 0.375], ["Cr", "3a", 0, 0, 0], ["Co", "9d", 0.5, 0, 0.5]], "relaxed_in": "r²SCAN", "starting_structure": "a calculated one, made by putting other elements into a structure from the Materials Project or the Crystallography Open Database and relaxing it with the learned potential PET-OMat"}, "values": {"sites": {"Hf": {"Vzz_1e21_V_per_m2": 3.51, "asymmetry": 0.0, "isotope": "177Hf", "quadrupole_coupling_size_MHz": 286, "highest_NQR_line_MHz": 61.2}, "Cr": {"Vzz_1e21_V_per_m2": -2.73, "asymmetry": 0.0, "isotope": "53Cr", "quadrupole_coupling_size_MHz": 9.88, "highest_NQR_line_MHz": 4.94}, "Co": {"Vzz_1e21_V_per_m2": -5.97, "asymmetry": 0.07, "Vzz_axis": "at 19° to its shortest bond (to Cr)", "isotope": "59Co", "quadrupole_coupling_size_MHz": 60.6, "highest_NQR_line_MHz": 13.0}}}, "ground_state": {"method": "r²SCAN", "program": "dft", "energy_above_hull_meV_per_atom": 121, "magnetic_order": "ferromagnetic"}, "notes_on_the_results": {"notes": ["Among the atoms of Co, Vzz lies along 3 different directions.", "By Löwdin's projections, Co's d orbitals hold 7.78 electrons, and dxy + dx²−y² − (dxz + dyz)/2 − dz² is −0.13, with z along the axis of Vzz. These counts move charge from anions to cations, so they compare only between sites with like neighbours, and to about 0.03 electron. A positive imbalance makes Vzz more positive, but uneven p orbitals, which aren't counted, often outweigh it.", "At Hf and Cr, a coarser mesh of k-points may change the gradient by up to a quarter, or by 0.04 × 10²¹ V/m² where it is small."]}, "run_times": {"this_property": ["r²SCAN single point with electric field gradients, 2 runs (6 atoms, spin-polarised): 47 s (13×13×13 k-mesh) and 97 s (17×17×17 k-mesh) on 16 vCPUs (AMD EPYC).", "r²SCAN single point (6 atoms, 1,024 k-points, spin-polarised): 87 s on 4 vCPUs (AMD EPYC).", "Together these used 44 vCPU-minutes."]}}